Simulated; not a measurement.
{"formula": "Cs2TlIrCl6", "space_group": "Fm-3m", "property": "orbital make-up of the electronic states", "method": {"name": "r²SCAN+rVV10, with Löwdin's projections of the states", "program": "our DFT code", "known_error": "In our tests on 61 crystals, our DFT code and VASP agreed within 0.05 eV on a centre and 1 point on a share nine times in ten, but another choice of orbitals often changes a share by 10 to 60% of itself, and typically moves a centre by 0.1 eV, or by 0.3 for an early metal's d and 0.7 for a metal's p."}, "notes": ["Our DFT code projects the states on free atoms' orbitals, made orthogonal by Löwdin's method, and our own script averages over energy, so counts and shares are approximate.", "A shell's centre is the mean energy of the middle 80% of its filled states, over all its element's atoms, and its marks are the means around their 10% and 90% points. Its count includes its share of the bonds, so a formally empty shell has one too.", "Energies are from the valence-band top, and states are counted down to −12 eV, or −17 for Cs 5p, Tl 6s, Tl 6p and Cl 3p. A shell may have gaps between its marks, so its centre is a mean and needn't be a level. Weight in a distant band can pull a mark far out, and the centre too.", "The shares of the highest filled and the lowest empty state are means over any states that are degenerate with them. Those within 0.3 eV can differ, since a flatter band nearby can outweigh that state.", "The rest of the states lies in shells that aren't named, such as most elements' outer s, or in no orbital, as between the atoms. Most metals' empty p shells aren't projected on, so their neighbours' counts and shares take in part of that weight.", "The empty d shell of Cs isn't projected on, so the other atoms' shares take in part of that weight.", "These states are calculated without spin–orbit coupling, which would split Cs 5p, Ir 5d and Tl 6p.", "The remaining notes are on the crystal's structure and ground state.", "In our tests on compounds of Rh, Ir, Pd, Pt or Au with oxygen or a halogen, the gap in r²SCAN+rVV10 was typically 30 to 50% narrower than HSE06's, which may itself be too wide.", "With spin–orbit coupling a gap in r²SCAN+rVV10 is usually too narrow, so it needn't be nearer the real one than the gap without."], "structure": {"cell": {"a": 10.602}, "sites": [["Cs", "8c", 0.25, 0.25, 0.25], ["Tl", "4a", 0, 0, 0], ["Ir", "4b", 0.5, 0.5, 0.5], ["Cl", "24e", 0.278, 0, 0]], "relaxed_in": "r²SCAN+rVV10", "starting_structure": "a calculated one from the Open Quantum Materials Database"}, "values": {"filled_shells": {"Cs 5p": {"electrons_per_atom": 6.0, "centre_eV": -7.45, "lower_mark_eV": -7.5, "upper_mark_eV": -7.3}, "Tl 6s": {"electrons_per_atom": 1.9, "centre_eV": -3.85, "lower_mark_eV": -6.5, "upper_mark_eV": -1.2}, "Tl 6p": {"electrons_per_atom": 0.9, "centre_eV": null, "lower_mark_eV": null, "upper_mark_eV": -1.9}, "Ir 5d": {"electrons_per_atom": 7.4, "centre_eV": -1.97, "lower_mark_eV": -4.9, "upper_mark_eV": -0.1}, "Cl 3p": {"electrons_per_atom": 5.5, "centre_eV": -2.92, "lower_mark_eV": -5.1, "upper_mark_eV": -1.3}}, "shares_within_0.3_eV_of_the_valence_band_top_percent": {"Ir 5d": 66, "Cl 3p": 31, "Tl 6p": 1, "the rest": 3}, "shares_within_0.3_eV_of_the_conduction_band_bottom_percent": {"Ir 5d": 46, "Cl 3p": 23, "Tl 6p": 19, "the rest": 11}, "shares_of_the_highest_filled_state_percent": {"Ir 5d": 65, "Cl 3p": 34, "the rest": 1}, "shares_of_the_lowest_empty_state_percent": {"Ir 5d": 47, "Tl 6p": 21, "Cl 3p": 21, "the rest": 11}}, "ground_state": {"method": "r²SCAN+rVV10", "program": "our DFT code", "energy_above_hull_meV_per_atom": 0, "magnetic_order": "none"}, "notes_on_the_results": {"notes": ["Part of Tl 6p lies far down, among the s bands, which pull its lower mark down to −15.2 eV, and can pull its centre too, which comes out at −7.12 eV, so neither is given as a value.", "The highest energy at which Cs 5p holds most of the states is −7.34 eV, and the next band begins 0.45 eV above that."]}, "run_times": {"this_property": ["Our DFT code, r²SCAN+rVV10 single point with density of states (10 atoms, 4×4×4 k-mesh, 9×9×9 k-mesh for the density of states): 18 s on 16 vCPUs (Intel Xeon)."]}}